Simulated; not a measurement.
{"formula": "Sr3EuCl8", "space_group": "I4/mmm", "property": "Mössbauer parameters", "of": {"nucleus": "151Eu"}, "method": {"name": "r²SCAN+rVV10", "program": "dft", "known_error": "In our tests its isomer shifts missed 26 measured ones by 1.3 mm/s on average, of a range of 14."}, "notes": ["The parameters are for atoms at rest. Velocities are for the γ ray of 21.54 keV.", "The isomer shift is against EuF₃, from the density at the nucleus by a straight line that is fitted to the measured shifts of 26 sites. It spreads the shifts of Eu(II) about half as widely again as they are measured. For Eu(III) it has held only in oxides and a fluoride. Beside Cl and Br, r²SCAN left that ion partly divalent, and its shift 4 mm/s too low.", "The line was fitted to shifts from −13.6 to +0.8 mm/s, so one outside that range may be further off.", "The remaining notes are on the crystal's structure and ground state.", "r²SCAN can make the volume of a compound of divalent Eu 5% too small.", "r²SCAN puts europium's filled 4f states too high, so the real gap may be much wider than r²SCAN's.", "r²SCAN+rVV10 can choose the wrong magnetic order, or give one to a crystal that really has none."], "caution": "The crystal's structure or ground state is in some doubt; see the notes after the results.", "values": {"sites": {"Eu": {"isomer_shift_mm_per_s": -14.9, "quadrupole_coupling_mm_per_s": 0}}}, "structure": {"cell": {"a": 6.938, "c": 13.875}, "sites": [["Sr", "2a", 0, 0, 0], ["Sr", "4d", 0, 0.5, 0.25], ["Eu", "2b", 0, 0, 0.5], ["Cl", "16m", 0.2493, 0.2493, 0.3753]], "relaxed_in": "r²SCAN+rVV10", "starting_structure": "a calculated one, made by putting other elements into a structure from the Materials Project or the Crystallography Open Database and relaxing it with the learned potential PET-OMat"}, "ground_state": {"method": "r²SCAN+rVV10", "program": "dft", "energy_above_hull_meV_per_atom": 13, "magnetic_order": "ferromagnetic", "kind_of_order_is_decided_in_this_method": false}, "notes_on_the_results": {"notes": ["No hyperfine field is given, since in our tests at Eu and Gd its contact part was 3 to 8 times the whole measured field.", "The remaining notes are on the crystal's structure and ground state.", "The magnetic order is undecided, since the lowest states are too close to rank with confidence.", "The gap depends on the order: in r²SCAN+rVV10 and on the same k-points, another state, with opposed spins and no net moment, has a gap that is 0.08 eV wider."]}, "run_times": {"this_property": ["r²SCAN+rVV10 single point with electric field gradients (12 atoms, 128 k-points, spin-polarised): 39 s on 16 vCPUs (Intel Xeon)."]}}